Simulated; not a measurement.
{"formula": "Hf4InAlC2", "space_group": "P-3m1", "property": "electric field gradients and quadrupole couplings", "method": {"name": "r²SCAN", "program": "dft", "known_error": "In our tests on 74 crystals, 83 quadrupole couplings of various elements lay typically 10% from the measured ones, and within 25% four times in five, though small ones can be far off."}, "notes": ["The gradients are for atoms at rest. Vzz is the tensor's principal value of largest size. A coupling is the size of eQVzz/h, for the isotope's tabulated quadrupole moment Q (Stone, IAEA, INDC(NDS)-0833, 2021). A site's number counts its element's sites in the structure's order.", "Spin–orbit coupling is left out, which can move the gradients at and beside Hf and In. In our tests it moved some heavy elements' by next to nothing, and Bi's in Bi₂Se₃ by over half."], "values": {"sites": {"Hf1": {"Vzz_1e21_V_per_m2": 9.24, "asymmetry": 0.0, "isotope": "177Hf", "quadrupole_coupling_size_MHz": 753, "highest_NQR_line_MHz": 161}, "Hf2": {"Vzz_1e21_V_per_m2": 8.81, "asymmetry": 0.0, "isotope": "177Hf", "quadrupole_coupling_size_MHz": 718, "highest_NQR_line_MHz": 154}, "Hf3": {"Vzz_1e21_V_per_m2": 12.0, "asymmetry": 0.0, "isotope": "177Hf", "quadrupole_coupling_size_MHz": 975, "highest_NQR_line_MHz": 209}, "Hf4": {"Vzz_1e21_V_per_m2": 12.4, "asymmetry": 0.0, "isotope": "177Hf", "quadrupole_coupling_size_MHz": 1012, "highest_NQR_line_MHz": 217}, "In": {"Vzz_1e21_V_per_m2": -25.5, "asymmetry": 0.0, "isotope": "115In", "quadrupole_coupling_size_MHz": 476, "highest_NQR_line_MHz": 79.3}, "Al": {"Vzz_1e21_V_per_m2": -5.27, "asymmetry": 0.0, "Vzz_axis": "along c", "isotope": "27Al", "quadrupole_coupling_size_MHz": 18.7, "highest_NQR_line_MHz": 5.6}, "C1": {"Vzz_1e21_V_per_m2": 0.29, "asymmetry": 0.0}, "C2": {"Vzz_1e21_V_per_m2": 0.27, "asymmetry": 0.0}, "C3": {"Vzz_1e21_V_per_m2": 0.28, "asymmetry": 0.0}}}, "structure": {"cell": {"a": 3.29, "c": 29.139}, "sites": [["Hf", "2d", "1/3", "2/3", 0.0426], ["Hf", "2d", "1/3", "2/3", 0.2024], ["Hf", "2d", "1/3", "2/3", 0.542], ["Hf", "2d", "1/3", "2/3", 0.7131], ["In", "2d", "1/3", "2/3", 0.3726], ["Al", "2d", "1/3", "2/3", 0.8774], ["C", "1a", 0, 0, 0], ["C", "1b", 0, 0, 0.5], ["C", "2c", 0, 0, 0.2454]], "relaxed_in": "r²SCAN", "starting_structure": "a calculated one, made by putting other elements into a structure from the Materials Project or the Crystallography Open Database and relaxing it with the learned potential PET-OMat"}, "ground_state": {"method": "r²SCAN", "program": "dft", "energy_above_hull_meV_per_atom": 27, "magnetic_order": "none"}, "notes_on_the_results": {"notes": ["By Löwdin's projections, Al's p orbital along the axis of Vzz holds 1.05 electrons, and the two across it 0.65 each on average. These counts move charge from anions to cations, so they compare only between sites with like neighbours, and to about 0.03 electron. In our tests such counts followed large changes of a gradient, but not always those of about 10%.", "At Hf1, Hf2, Hf3, Hf4, In, C1, C2 and C3, a coarser mesh of k-points may change the gradient by up to a quarter, or by 0.04 × 10²¹ V/m² where it is small."]}, "run_times": {"this_property": ["r²SCAN single point with electric field gradients, 2 runs (16 atoms): 17 s (441 k-points) and 28 s (900 k-points) on 16 vCPUs (AMD EPYC).", "r²SCAN single point (16 atoms, 441 k-points): 22 s on 16 vCPUs (AMD EPYC).", "Together these used 18 vCPU-minutes."]}}